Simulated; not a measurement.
{"formula": "SrNbF7", "space_group": "P2_1/m", "property": "effective masses", "method": {"name": "r²SCAN without spin–orbit coupling or phonons, as the bare bands' conductivity masses, averaged over each edge's carriers at 300 K", "program": "The DFT code and BoltzTraP2 26.3.1"}, "notes": ["A carrier's mass is the harmonic mean over directions.", "The distance to the next band is the least at one k-point, among the states within 0.1 eV of the edge.", "Values are capped at 50 mₑ. A heavier mass is only rough, and the interpolation's noise can make it far too light.", "Coordinates of k are in the reciprocal axes of the conventional cell.", "The remaining notes are on the crystal's structure and ground state.", "The gap of a halide in r²SCAN is typically 25 to 35% too narrow, by our tests."], "caution": "Some of these results are doubtful; see the notes after them.", "values": {"electron_mass_mₑ": 19, "electron_masses_by_direction_mₑ": {"at 2° from the normal to the ab plane": 10, "along b": 22, "at 2° from a": "over 50"}, "electron_density_of_states_mass_mₑ": 21, "effective_density_of_conduction_states_at_300_K_per_cm3": 2.4e+21, "conduction_bottom_at": "near k = (0.5, 0.27, −0.5)", "distance_to_the_next_conduction_band_eV": 0.0, "hole_mass_mₑ": 5.8, "hole_masses_by_direction_mₑ": {"along b": 3.0, "at 29° from a": 9.2, "at 29° from the normal to the ab plane": 12}, "hole_density_of_states_mass_mₑ": 5.7, "effective_density_of_valence_states_at_300_K_per_cm3": 3.4e+20, "valence_top_at": "Γ", "distance_to_the_next_valence_band_eV": 0.05}, "structure": {"cell": {"a": 4.872, "b": 7.216, "c": 6.716, "beta": 94.32}, "sites": [["Sr", "2e", 0.0312, 0.25, 0.3193], ["Nb", "2e", 0.4642, 0.25, 0.783], ["F", "2e", 0.1667, 0.25, 0.9546], ["F", "2e", 0.5812, 0.25, 0.5055], ["F", "2e", 0.6491, 0.25, 0.0525], ["F", "4f", 0.1908, 0.0756, 0.6418], ["F", "4f", 0.325, 0.5267, 0.2153]], "relaxed_in": "r²SCAN", "starting_structure": "a calculated one from the Open Quantum Materials Database"}, "ground_state": {"method": "r²SCAN", "program": "dft", "energy_above_hull_meV_per_atom": 0, "magnetic_order": "none"}, "notes_on_the_results": {"notes": ["Electrons, whose edge lies at a point near k = (0.5, 0.27, −0.5): 10.2 mₑ at 2° from the normal to the ab plane, 22.2 along b and 75 at 2° from a, with a harmonic mean of 19.2. Their density-of-states mass, with all bands and valleys, is 21.1 mₑ. At the edge's own wavevector, the next band lies 0.05 eV higher. Among the states within 0.1 eV of the edge, that vertical distance falls to zero."], "on_the_method": {"known_error": "We have no test on bands as narrow as its electrons' and holes', whose masses depend strongly on the functional, and whose real carriers often hop as small polarons."}}, "run_times": {"this_property": ["r²SCAN single point with band energies, 4 runs (18 atoms, 40 k-points): from 7 s (bands at 72 k-points) to 16 s (bands at 320 k-points) on 16 vCPUs (AMD EPYC), summing to 51 s.", "r²SCAN single point with band energies (18 atoms, 40 k-points, bands at 1 k-point): 8 s on 4 vCPUs (AMD EPYC).", "BoltzTraP2, band interpolation and Boltzmann transport (18 atoms, 10 bands, 329 irreducible k-points): 5 s on 4 vCPUs (AMD EPYC).", "Together these used 14 vCPU-minutes."]}}